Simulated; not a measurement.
{"formula": "PtHg", "space_group": "P4/mmm", "property": "relaxed structure and formation energy", "method": {"name": "r²SCAN", "program": "dft", "known_error": "On alloys and other crystals with few anions or none in our tests, it missed measured formation enthalpies by 0.05 eV per atom and volumes by 1.5% on average. Its competing phases and elements may have used one too. Put on one zero, their energies agreed within 0.13 meV per atom in nine of ten, but about one magnetic run in fifty ended in another state."}, "notes": ["A learned potential took the relaxation's first steps, and DFT finished it. No distortion of lower symmetry was looked for, except any that an order of spins or orbitals brings, so the crystal may be unstable against one.", "The values with spin–orbit coupling rest on a further run, with no atom moved. All the others leave it out.", "The hull is built from a list of measured and predicted phases of these elements, in the same method. Most of those were relaxed by a learned potential and then loosely by DFT, which in a few left the potential's cell as it was.", "In our tests the cohesive energies of 22 transition metals missed by 0.4 eV per atom on average, and a compound carries its elements' errors in proportion.", "The states at the Fermi level are averaged over about 0.1 eV.", "The formation energy is relative to fcc Pt and solid Hg.", "Our list of phases has no other structure of this formula, so none was compared."], "values": {"formation_energy_eV_per_atom": -0.012, "energy_above_hull_meV_per_atom": 84, "cohesive_energy_eV_per_atom": 3.08, "band_gap_eV": 0.0, "states_at_fermi_level_per_eV_per_atom": 0.24, "unenhanced_sommerfeld_coefficient_mJ_per_K2_per_mol_of_atoms": 0.57, "density_g_per_cm3": 18.67, "volume_Å3_per_atom": 17.59, "magnetic_order": "none", "formation_energy_with_spin_orbit_eV_per_atom": -0.014, "band_gap_with_spin_orbit_eV": 0.0, "states_at_fermi_level_with_spin_orbit_per_eV_per_atom": 0.25, "dimensions_of_bonding": 3, "is_polar": false, "nearest_neighbours_Å": {"Pt–Hg": 2.88}, "neighbours": {"Pt": "8 Hg at 2.88 Å and 4 Pt at 3.00 Å [cuboctahedron]", "Hg": "8 Pt at 2.88 Å and 4 Hg at 3.00 Å [cuboctahedron]"}, "lowest_mixture_of_other_formulas": [{"formula": "PtHg4", "space_group": "Im-3m", "share_of_atoms": 0.625, "formation_energy_eV_per_atom": -0.153, "structure_is_from": "the Materials Project"}, {"formula": "Pt", "share_of_atoms": 0.375}], "energy_above_that_mixture_meV_per_atom": 84}, "measured": ["Measured at an unlisted temperature: a = 2.971 Å and c = 3.825 Å (Monatshefte für Chemie 84, 692, 1953; COD 1523215). The relaxed volume is 4.3% larger.", "Measured: volume 16.88 Å³/atom (diffraction)."], "structure": {"cell": {"a": 3.002, "c": 3.906}, "sites": [["Pt", "1a", 0, 0, 0], ["Hg", "1d", 0.5, 0.5, 0.5]], "relaxed_in": "r²SCAN", "before_relaxation": {"source": "a measured one from the Crystallography Open Database", "space_group": "P4/mmm", "cell": {"a": 2.971, "c": 3.825}, "sites": [["Pt", "1a", 0, 0, 0], ["Hg", "1d", 0.5, 0.5, 0.5]]}}, "notes_on_the_results": {"notes": ["The relaxed crystal is itself among the listed phases, one from the Materials Project, and the Materials Project or the COD lists a sample in its space group.", "No lower state came from starting with parallel spins."]}, "run_times": {"relaxation_and_ground_state": ["r²SCAN single point, 4 runs (2 atoms): from 3 s (256 k-points, spin-polarised) to 5 s (1,536 k-points, spin-polarised, light settings) on 4 vCPUs, summing to 17 s.", "r²SCAN relaxation, 2 runs (2 atoms): 5 s (2,592 k-points, 5 steps) and 16 s (5,808 k-points, 7 steps) on 4 vCPUs.", "r²SCAN single point with band energies (2 atoms, 1,134 k-points, bands at 499 k-points): 8 s on 4 vCPUs (Intel Xeon).", "r²SCAN single point with density of states (2 atoms, 4,000 k-points): 9 s on 4 vCPUs (Intel Xeon).", "r²SCAN+SOC single point with density of states (2 atoms, 4,000 k-points): 8 s on 16 vCPUs (AMD EPYC).", "Together these used 5.8 vCPU-minutes."]}}